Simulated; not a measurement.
{"formula": "Y4InAsTe2", "space_group": "P2/m", "property": "Bader charges", "method": {"name": "r²SCAN+rVV10, with Bader's analysis of the density", "program": "our DFT code", "known_error": "In our tests on over 100 crystals, our DFT code's and VASP's mean charges of an element differed by 0.01 e in the median, and by about 0.3 e at most, in perchlorates, where our DFT code's match a calculation with all the electrons."}, "notes": ["Sites are numbered by element in the order of the structure's list, and are given only where an element's atoms differ by 0.05 e or more.", "A Bader charge is not an oxidation state: in a salt it's usually smaller, and in an alloy it also counts how the atoms share the space.", "Our own script averages the atoms' charges, and gives any maximum of the density on a bond between two like atoms of a non-metal or metalloid to those atoms.", "Electrons between the atoms, as in an electride, count as an atom's unless the density has a maximum there.", "The values leave out spin–orbit coupling."], "values": {"mean_charges_e": {"Y": 1.69, "In": -1.92, "As": -1.94, "Te": -1.45}, "charges_of_unlike_sites_e": {"Y1": 1.73, "Y2": 1.65}, "mean_basin_volumes_Å3": {"Y": 17.0, "In": 39.8, "As": 35.5, "Te": 40.9}}, "structure": {"cell": {"a": 7.493, "b": 4.203, "c": 7.538, "beta": 108.53}, "sites": [["Y", "2m", 0.2642, 0, 0.7764], ["Y", "2n", 0.252, 0.5, 0.2355], ["In", "1a", 0, 0, 0], ["As", "1e", 0.5, 0.5, 0], ["Te", "1f", 0, 0.5, 0.5], ["Te", "1g", 0.5, 0, 0.5]], "relaxed_in": "r²SCAN+rVV10", "starting_structure": "a calculated one from the Alexandria database"}, "ground_state": {"method": "r²SCAN+rVV10", "program": "our DFT code", "energy_above_hull_meV_per_atom": 71, "magnetic_order": "none"}, "run_times": {"this_property": ["Our DFT code, r²SCAN+rVV10 single point with Bader charges (8 atoms, 384 k-points): 19 s on 16 vCPUs (AMD EPYC)."]}}